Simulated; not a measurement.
{"formula": "YNiGa6", "space_group": "P4/mmm", "property": "relaxed structure and formation energy", "method": {"name": "r²SCAN", "program": "dft", "known_error": "On alloys and other crystals with few anions or none in our tests, it missed measured formation enthalpies by 0.05 eV per atom and volumes by 1.5% on average. Its competing phases and elements may have used any of our builds. Put on one zero, their energies agreed within 0.13 meV per atom in nine of ten, but about one magnetic run in fifty ended in another state."}, "notes": ["A learned potential took the relaxation's first steps, and DFT finished it. No distortion of lower symmetry was looked for, except any that an order of spins or orbitals brings, so the crystal may be unstable against one.", "The hull is built from a list of measured and predicted phases of these elements, in the same method. Most of those were relaxed by a learned potential and then loosely by DFT, which in a few left the potential's cell as it was.", "In our tests the cohesive energies of 22 transition metals missed by 0.4 eV per atom on average, and a compound carries its elements' errors in proportion.", "The states at the Fermi level are averaged over about 0.1 eV.", "A label such as Ga1 counts that element's sites, in the structure's order.", "The formation energy is relative to hcp Y (ferromagnetic in r²SCAN, unlike the real metal; the moments lower that metal by about 40 meV per Y atom), ferromagnetic fcc Ni and α-Ga.", "Our list of phases has no other structure of this formula, so none was compared."], "structure": {"cell": {"a": 4.159, "c": 7.967}, "sites": [["Y", "1a", 0, 0, 0], ["Ni", "1b", 0, 0, 0.5], ["Ga", "2h", 0.5, 0.5, 0.1486], ["Ga", "4i", 0, 0.5, 0.3362]], "relaxed_in": "r²SCAN", "before_relaxation": {"source": "a calculated one from the Alexandria database", "space_group": "P4/mmm", "cell": {"a": 4.185, "c": 8.165}, "sites": [["Y", "1a", 0, 0, 0], ["Ni", "1b", 0, 0, 0.5], ["Ga", "2h", 0.5, 0.5, 0.1466], ["Ga", "4i", 0, 0.5, 0.336]]}}, "values": {"formation_energy_eV_per_atom": -0.423, "energy_above_hull_meV_per_atom": 20, "cohesive_energy_eV_per_atom": 3.65, "band_gap_eV": 0.0, "states_at_fermi_level_per_eV_per_atom": 0.23, "unenhanced_sommerfeld_coefficient_mJ_per_K2_per_mol_of_atoms": 0.54, "density_g_per_cm3": 6.82, "volume_Å3_per_atom": 17.22, "magnetic_order": "none", "dimensions_of_bonding": 3, "is_polar": false, "nearest_neighbours_Å": {"Ga–Ga": 2.37, "Ni–Ga": 2.46, "Y–Ga": 3.17}, "neighbours": {"Y": "16 Ga (8 at 3.17 and 8 at 3.39 Å)", "Ni": "8 Ga at 2.46 Å [cube]", "Ga1": "5 Ga (1 at 2.37 and 4 at 2.56 Å) and 4 Y at 3.17 Å", "Ga2": "2 Ni at 2.46 Å, 7 Ga (2 at 2.56, 1 at 2.61 and 4 at 2.94 Å) and 2 Y at 3.39 Å"}, "shortest_distances_of_other_pairs_Å": {"Y–Ni": 3.98}, "lowest_mixture_of_other_formulas": [{"formula": "Y2NiGa12", "space_group": "P4/nbm", "share_of_atoms": 0.457, "formation_energy_eV_per_atom": -0.402, "structure_is_by_analogy": true}, {"formula": "Y3NiGa10", "space_group": "Pmmm", "share_of_atoms": 0.299, "formation_energy_eV_per_atom": -0.592, "structure_is_by_analogy": true}, {"formula": "Ni3Ga7", "space_group": "R-3m", "share_of_atoms": 0.244, "formation_energy_eV_per_atom": -0.337, "structure_is_from": "our own calculations"}], "energy_above_that_mixture_meV_per_atom": 20}, "notes_on_the_results": {"notes": ["The relaxed crystal is itself among the listed phases, one built by analogy with a form of CeNiGa₆.", "No lower state came from starting with parallel or opposed spins."]}, "run_times": {"relaxation_and_ground_state": ["The learned potential PET-OMat, first guess at the structure, which DFT may not use (8 atoms): 8 s on 4 vCPUs (Intel Xeon).", "r²SCAN single point, 10 runs: from 7 s (8 atoms, 216 k-points, light settings) to 27 s (16 atoms, 144 k-points, spin-polarised, light settings) on 4 vCPUs (AMD EPYC), summing to 2.4 min.", "r²SCAN single point (16 atoms, 144 k-points, spin-polarised, light settings): 13 s on 16 vCPUs (AMD EPYC).", "r²SCAN relaxation (8 atoms, 294 k-points, 5 steps): 8 s on 4 vCPUs (AMD EPYC).", "r²SCAN relaxation (8 atoms, 648 k-points, 6 steps): 14 s on 16 vCPUs (AMD EPYC).", "r²SCAN single point with band energies (8 atoms, 384 k-points, bands at 165 k-points): 17 s on 4 vCPUs (AMD EPYC).", "Together these used 19 vCPU-minutes."]}}